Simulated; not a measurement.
{"formula": "SrGa2Se4", "space_group": "I422", "property": "refractive index and optical absorption", "method": {"name": "r²SCAN+rVV10 by independent particles, moved to HSE06's gap, without excitons, local fields, phonons or spin–orbit coupling", "program": "dft", "known_error": "In our tests on 54 crystals with direct gaps over 1.2 eV, it missed the refractive index measured below the gap by 3% on average, while Abbe numbers were about a quarter too high, and absorption near the edge was often only half the measured."}, "notes": ["The onsets share the error of HSE06's gap. In our tests on 150 semiconductors to which it gave 1 to 4 eV, HSE06 missed the measured gap by 0.3 eV on average, and was up to about 1 eV too narrow in ionic ones.", "Coordinates of k are in the reciprocal axes of the conventional cell.", "The remaining notes are on the crystal's structure and ground state.", "The gap in r²SCAN+rVV10 is typically 20 to 30% too narrow, by our tests."], "caution": "The crystal's structure or ground state is in some doubt; see the notes after the results.", "values": {"refractive_index_at_long_wavelengths": 2.43, "electronic_permittivity": 5.9, "refractive_index_at_589_nm": 2.57, "refractive_index_at_589_nm_by_polarisation": {"across c": 2.48, "along c": 2.72}, "birefringence_at_long_wavelengths": 0.199, "birefringence_at_589_nm": 0.237, "abbe_number": 14, "onset_of_direct_absorption_at_1_per_μm_eV": 3.59, "onset_above_band_gap_eV": 0.83, "onset_of_direct_absorption_at_10_per_μm_eV": 3.85, "direct_absorption_at_589_nm_per_μm": 0, "efficiency_of_an_ideal_solar_cell_0.5_μm_thick_by_direct_absorption_percent": 0.9}, "structure": {"cell": {"a": 7.71, "c": 6.22}, "sites": [["Sr", "2a", 0, 0, 0], ["Ga", "4c", 0, 0.5, 0], ["Se", "8j", 0.1698, 0.6698, 0.25]], "relaxed_in": "r²SCAN+rVV10", "starting_structure": "a calculated one from the Alexandria database"}, "ground_state": {"method": "r²SCAN+rVV10", "program": "dft", "energy_above_hull_meV_per_atom": 20, "magnetic_order": "none"}, "notes_on_the_results": {"notes": ["Every transition is moved up by 0.64 eV, which makes the least direct gap 2.98 eV, as in HSE06. The band gap in HSE06 is 2.75 eV, and without phonons nothing is absorbed between the two.", "The transition across r²SCAN+rVV10's least direct gap, at the zone-boundary point k = (1, 0, 0), is forbidden or nearly so: its Kane energy 2|p|²/m is under 0.01 eV. The first transition at that point whose mean Kane energy is 1 eV or more lies 1.34 eV higher.", "Direct absorption that is under 1 per μm, but can still matter in a thick piece, begins at the least direct gap of 2.98 eV.", "The polarisations' onsets lie close together: their spread, from where one reaches 1 per μm to where all do, is 0.04 eV.", "Up to 10 eV, the mean ε₂, smoothed by 0.1 eV, has a peak of 11 at 6.6 eV.", "Sunlight (AM1.5G) offers 3.5 mA/cm² above the band gap of 2.75 eV, of which a film 500 nm thick on a mirror, with no reflection at its front, absorbs 0.4 by direct transitions. With only the radiative loss of a perfect absorber with that gap, a film's efficiency would be 0.9%.", "The remaining notes are on the crystal's structure and ground state.", "The crystal lies 20 meV per atom above another structure of this formula, one from OQMD in space group Fddd.", "Another structure of this formula, one from the Materials Project in space group Cccm, lies 15 meV per atom below the crystal."]}, "run_times": {"this_property": ["HSE06 single point with band energies (7 atoms, 45 k-points, bands at 6 k-points): 19 s on 16 vCPUs (AMD EPYC).", "r²SCAN+rVV10 single point with independent-particle optics (7 atoms, 96 k-points, 48-point k-mesh for the optics, 89 bands, k·p interpolation between the k-points): 39 s on 4 vCPUs (AMD EPYC).", "r²SCAN+rVV10 single point with independent-particle optics (7 atoms, 96 k-points, 1 k-point for the optics, 19 empty bands): 19 s on 4 vCPUs (AMD EPYC).", "Together these used 8.9 vCPU-minutes."]}}